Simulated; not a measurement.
{"formula": "Na3RuO4", "space_group": "C2/m", "property": "altermagnetism and spin splitting", "method": {"name": "r²SCAN", "program": "dft", "known_error": "Its classing of a given order agreed with a second analysis for all 137 antiferromagnets in our tests, so it is as sure as the calculated order and structure."}, "notes": ["The remaining notes are on the crystal's structure and ground state.", "r²SCAN can choose the wrong magnetic order, or give one to a crystal that really has none."], "caution": "The crystal's structure or ground state is in some doubt; see the notes after the results.", "structure": {"cell": {"a": 10.983, "b": 12.753, "c": 5.664, "beta": 109.78}, "sites": [["Na", "2a", 0, 0, 0], ["Na", "2b", 0, 0.5, 0], ["Na", "4f", 0.25, 0.25, 0.5], ["Na", "4g", 0, 0.242, 0], ["Na", "4h", 0, 0.1242, 0.5], ["Na", "8j", 0.2454, 0.3748, 0.0179], ["Ru", "4h", 0, 0.3724, 0.5], ["Ru", "4i", 0.245, 0, 0.4754], ["O", "4i", 0.155, 0, 0.7027], ["O", "4i", 0.3876, 0, 0.2995], ["O", "8j", 0.1021, 0.2728, 0.7234], ["O", "8j", 0.1216, 0.3887, 0.3117], ["O", "8j", 0.1456, 0.1075, 0.2689]], "relaxed_in": "r²SCAN", "starting_structure": "a calculated one from the Materials Project"}, "values": {"is_altermagnet": false, "largest_spin_moment_within_a_sphere_μB": 1.44}, "ground_state": {"method": "r²SCAN", "program": "dft", "energy_above_hull_meV_per_atom": 0, "magnetic_order": "antiferromagnetic"}, "notes_on_the_results": {"notes": ["In the calculated order, spins are opposed in all of the Ru1–Ru2 pairs at 3.20 Å and in none of the Ru1–Ru1 pairs at 3.25 Å. An element's sites are numbered as they come in the structure. The real crystal's pattern can be another.", "It isn't an altermagnet, since a translation takes one spin's atoms to the other's, which makes the two spins' bands the same at every k-point. None of the orders that were searched is one.", "The remaining notes are on the crystal's structure and ground state.", "Without a U, the gap in r²SCAN of a compound with moments on an open d shell can be several times too narrow.", "The ground state leaves out spin–orbit coupling, which is strong on Ru, and can change or remove the moments, and with them the order and any gap."]}}